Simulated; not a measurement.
{"formula": "TiPt1.5Ir1.5", "space_group": "Pm-3m", "property": "random alloy", "of": {"alloy": "Ti(Pt1-xIrx)3", "x": 0.5}, "method": {"name": "r²SCAN on a special quasirandom cell of 64 atoms, at 0 K and without the entropy of mixing", "program": "The DFT code, and icet 4.0 for the arrangement", "known_error": "We have no test on such alloys, and in our tests on eight alloys of two metals, the mixing energy missed the measured or fitted one by 17 meV per atom on average, and by 48 in Cu–Au."}, "notes": ["Neither end member was found to have moments, and the cell was calculated without spin.", "The distances are means over each shared site's 12 nearest atoms.", "The formation energy is relative to ω-Ti (lower in r²SCAN than its usual form), fcc Ir and fcc Pt.", "Our list of phases has no other structure of this formula, so none was compared."], "values": {"mixing_energy_meV_per_atom": -16.3, "interaction_parameter_eV_per_shared_site": -0.087, "formation_energy_eV_per_atom": -0.866, "density_g_per_cm3": 17.87, "volume_Å3_per_atom": 14.61, "volume_above_vegards_law_percent": -0.4, "mean_nearest_neighbour_distances_Å": {"Ti–Pt": 2.76, "Ti–Ir": 2.73, "Pt–Pt": 2.76, "Pt–Ir": 2.75, "Ir–Ir": 2.73}}, "structure": {"cell": {"a": 3.88}, "sites": [["Ti", "1a", 0, 0, 0], [{"Pt": 0.5, "Ir": 0.5}, "3c", 0, 0.5, 0.5]], "relaxed_in": "r²SCAN", "starting_structure": "one between the relaxed TiPt3 and TiIr3, both begun in the structure of TiPt3, which is a measured one from the Crystallography Open Database"}, "ground_state": {"method": "r²SCAN", "program": "dft", "energy_above_hull_meV_per_atom": 0}, "notes_on_the_results": {"notes": ["Among measured and predicted phases the hull is of Ti2Ir5Pt (Pbam) and TiPt3 (P6_3/mmc), and lies 9 meV per atom below the end members in this structure, from which the mixing energy is taken. The alloy lies below that hull.", "The mixing energy takes the end members on the cell's own k-points, and would be −16.5 meV per atom with them on their usual meshes. In our tests on small cells of metals, the k-points left errors of up to 4 meV per atom in the mixing energy.", "The structure is the supercell's average, in TiPt3's symmetry, and the atoms lie up to 0.10 Å from its sites. A learned potential took the relaxation's first steps, and DFT finished it."]}, "run_times": {"this_property": ["r²SCAN single point, 16 runs: from 4 s (4 atoms, 9×9×9 k-mesh, light settings) to 12 s (8 atoms, 432 k-points, spin-polarised, light settings) on 4 vCPUs (AMD EPYC), summing to 94 s.", "r²SCAN single point (64 atoms, 5×5×5 k-mesh): 6.1 min on 16 vCPUs (AMD EPYC).", "r²SCAN relaxation, 4 runs (4 atoms): from 5 s (686 k-points, 4 steps) to 12 s (3,456 k-points, 4 steps) on 4 vCPUs (AMD EPYC), summing to 32 s.", "r²SCAN relaxation (64 atoms, 60 k-points, 4 steps): 4.5 min on 16 vCPUs (AMD EPYC).", "r²SCAN single point with band energies, 2 runs (4 atoms, 686 k-points, bands at 140 k-points): 6 s each on 4 vCPUs (AMD EPYC).", "r²SCAN single point with density of states (4 atoms, 2,916 k-points): 7 s on 4 vCPUs (AMD EPYC).", "r²SCAN+SOC single point with density of states (4 atoms, 2,916 k-points): 6 s on 16 vCPUs (AMD EPYC).", "The learned potential PET-MAD, first guess at the structure, which DFT may not use (4 atoms): 12 s on 4 vCPUs (AMD EPYC).", "The learned potential PET-MAD, relaxations of the shaken end members, with the choice of their supercell (64 atoms): 43 s on 4 vCPUs (AMD EPYC).", "icet and the learned potential PET-MAD, search for a special quasirandom structure, and its relaxation to start DFT from (64 atoms): 34 s on 4 vCPUs (AMD EPYC).", "Together these used 3.1 vCPU-hours.", "Of these, the runs added for a random alloy's supercell (methods run: r²SCAN, a learned potential) used 3.1 vCPU-hours.", "A calculation may also rest on runs that weren't added for it.", "Its runs, timed or not, include those on its pure end members."]}}